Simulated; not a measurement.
{"formula": "BaCu2SnSeS3", "space_group": "P1", "property": "Mössbauer parameters", "of": {"nucleus": "119Sn"}, "method": {"name": "r²SCAN+rVV10", "program": "dft", "known_error": "In our tests its isomer shifts missed 27 measured ones by 0.12 mm/s on average, and its splittings were typically a quarter off, and too large for tin(II)."}, "notes": ["The parameters are for atoms at rest. Velocities are for the γ ray of 23.87 keV. The splitting has the sign of eQVzz, for the excited level's tabulated quadrupole moment Q of −132 mb (Stone, IAEA, INDC(NDS)-0833, 2021).", "The isomer shift is against CaSnO₃ or SnO₂, from the density at the nucleus by a straight line that is fitted to the measured shifts of 27 sites. How well it ranks similar crystals hasn't been tested.", "Spin–orbit coupling is left out, which can move the gradients at and beside Sn. In our tests it moved some heavy elements' by next to nothing, and Bi's in Bi₂Se₃ by over half.", "The remaining notes are on the crystal's structure and ground state.", "r²SCAN+rVV10 puts Cu's and Ag's filled d levels too high, so such a compound's gap is typically 0.6 to 1.1 eV too narrow, and can close."], "caution": "The crystal's structure or ground state is in some doubt; see the notes after the results.", "structure": {"cell": {"a": 6.273, "b": 6.442, "c": 6.338, "alpha": 60.68, "beta": 60.45, "gamma": 79.04}, "sites": [["Ba", "1a", 0, 0, 0], ["Cu", "1a", 0.1981, 0.6132, 0.6552], ["Cu", "1a", 0.7738, 0.3732, 0.4918], ["Sn", "1a", 0.4936, 0.4932, 0.0094], ["Se", "1a", 0.4927, 0.8483, 0.5853], ["S", "1a", 0.1379, 0.4909, 0.4174], ["S", "1a", 0.5048, 0.1598, 0.9288], ["S", "1a", 0.8502, 0.4955, 0.0648]], "relaxed_in": "r²SCAN+rVV10", "starting_structure": "a calculated one from the Open Quantum Materials Database"}, "values": {"sites": {"Sn": {"isomer_shift_mm_per_s": 1.57, "quadrupole_splitting_mm_per_s": -0.3, "Vzz_1e21_V_per_m2": 3.52, "asymmetry": 0.41, "Vzz_axis": "at 81° to its shortest bond (to S)"}}}, "ground_state": {"method": "r²SCAN+rVV10", "program": "dft", "energy_above_hull_meV_per_atom": 34, "magnetic_order": "none"}, "notes_on_the_results": {"notes": ["By Löwdin's projections, Sn's valence shell holds 1.23 s and 2.01 p electrons, of which the p orbital along the axis of Vzz holds 0.66 electrons, and the two across it 0.68 each on average. These counts move charge from anions to cations, so they compare only between sites with like neighbours, and to about 0.03 electron. In our tests an imbalance of under 0.2 electron followed the gradient poorly. In a few test crystals an s electron was worth about +3.6 mm/s of shift, and a p electron −0.4.", "The remaining notes are on the crystal's structure and ground state.", "The crystal's relaxation moved far from the starting structure."]}, "run_times": {"this_property": ["r²SCAN+rVV10 single point with electric field gradients (8 atoms, 6×6×6 k-mesh): 21 s on 16 vCPUs (AMD EPYC).", "r²SCAN+rVV10 single point (8 atoms, 6×6×6 k-mesh): 24 s on 16 vCPUs (AMD EPYC).", "Together these used 12 vCPU-minutes."]}}